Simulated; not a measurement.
{"formula": "Y5TiP6", "space_group": "C2/m", "property": "electric field gradients and quadrupole couplings", "method": {"name": "r²SCAN", "program": "dft", "known_error": "In our tests on 74 crystals, 83 quadrupole couplings of various elements lay typically 10% from the measured ones, and within 25% four times in five, though small ones can be far off."}, "caution": "Some of these results are doubtful; see the notes after them.", "values": {"sites": null}, "structure": {"cell": {"a": 6.814, "b": 11.795, "c": 6.812, "beta": 109.55}, "sites": [["Y", "2a", 0, 0, 0], ["Y", "4g", 0, 0.3301, 0], ["Y", "4h", 0, 0.1657, 0.5], ["Ti", "2d", 0, 0.5, 0.5], ["P", "4i", 0.2645, 0, 0.7408], ["P", "8j", 0.2376, 0.3416, 0.7385]], "relaxed_in": "r²SCAN", "starting_structure": "a guess, made by putting other elements into a known structure and scaling its cell"}, "ground_state": {"method": "r²SCAN", "program": "dft", "energy_above_hull_meV_per_atom": 73, "magnetic_order": "none"}, "notes_on_the_results": {"notes": ["The gradients are for atoms at rest. Vzz is the tensor's principal value of largest size, in 10²¹ V/m², and η its asymmetry. C_Q is the size of eQVzz/h, for ⁴⁹Ti, which has spin 7/2 and Q = +247 mb (Stone, IAEA, INDC(NDS)-0833, 2021). A site's number counts its element's sites in the structure's order. None is given as a value, since a gradient at Ti didn't settle.", "The gradient at Ti didn't settle, since its Vzz of about +0.24 changes by 0.10 on a coarser mesh of k-points.", "Vzz at other sites: Y1 +5.04, Y2 −2.43, Y3 −0.39, P1 +2.41, P2 +2.23.", "At another element's site that isn't called unsure, a coarser mesh of k-points may change the gradient by up to a quarter, or by 0.04 × 10²¹ V/m² where it is small."]}, "run_times": {"this_property": ["r²SCAN single point with electric field gradients, 2 runs (12 atoms): 11 s (360 k-points) and 19 s (720 k-points) on 16 vCPUs (AMD EPYC)."]}}